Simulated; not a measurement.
{"formula": "Mg14TiVO16", "space_group": "P4/mmm", "property": "orbital make-up of the electronic states", "method": {"name": "r²SCAN+U (U = 1.4 eV on Ti and 1 eV on V), with Löwdin's projections of the states", "program": "our DFT code", "known_error": "In our tests on eleven compounds of Cr to Ni, VASP's U, which acts on other orbitals than our DFT code's, gave the d states 1 to 9 points more of the valence edge, in one made the lowest empty state another band's, and moved the d states' centre up by up to 0.4 eV and the anion's p down by up to 0.6 in the five where those were compared, while another choice of orbitals often changes a share by 10 to 60% of itself."}, "notes": ["Our DFT code projects the states on free atoms' orbitals, made orthogonal by Löwdin's method, and our own script averages over energy, so counts and shares are approximate.", "A shell's centre is the mean energy of the middle 80% of its filled states, over all its element's atoms, and its marks are the means around their 10% and 90% points. Its count includes its share of the bonds, so a formally empty shell has one too.", "What a shell has below the lowest energy that is counted, as in the 2s bands of N, O and F, is left out, so its count can be short.", "Energies are from the valence-band top, and states are counted down to −12 eV. A shell may have gaps between its marks, so its centre is a mean and needn't be a level. Weight in a distant band can pull a mark far out, and the centre too.", "The U lowers the filled states of the shell that it acts on and raises the empty ones, so these figures depend on its size.", "The shares of the highest filled and the lowest empty state are means over any states that are degenerate with them. Those within 0.3 eV can differ, since a flatter band nearby can outweigh that state.", "The remaining notes are on the crystal's structure and ground state.", "In our tests on oxides, the gap in r²SCAN with a U missed measured ones by 0.5 eV on average, and was about as often too wide as too narrow.", "r²SCAN+U can choose the wrong magnetic order, or give one to a crystal that really has none."], "caution": "Some of these results are doubtful; see the notes after them.", "values": {"filled_shells": {"Ti 3d": {"electrons_per_atom": 2.6, "centre_eV": -1.89, "lower_mark_eV": -7.3, "upper_mark_eV": 0.0}, "V 3d": {"electrons_per_atom": 3.6, "centre_eV": -2.1, "lower_mark_eV": -6.9, "upper_mark_eV": -1.0}, "O 2p": {"electrons_per_atom": 5.5, "centre_eV": -5.97, "lower_mark_eV": -7.8, "upper_mark_eV": -4.7}}, "shares_within_0.3_eV_of_the_valence_band_top_percent": {"Ti 3d": 86, "O 2p": 11, "the rest": 2}, "shares_within_0.3_eV_of_the_conduction_band_bottom_percent": {"Ti 3d": 7, "O 2p": 3, "the rest": 90}, "shares_of_the_highest_filled_state_percent": {"Ti 3d": 86, "O 2p": 12, "the rest": 2}, "shares_of_the_lowest_empty_state_percent": {"the rest": 100}}, "structure": {"cell": {"a": 8.469, "c": 4.233}, "sites": [["Mg", "2e", 0, 0.5, 0.5], ["Mg", "4k", 0.2506, 0.2506, 0.5], ["Mg", "4l", 0.253, 0, 0], ["Mg", "4n", 0.2494, 0.5, 0], ["Ti", "1b", 0, 0, 0.5], ["V", "1d", 0.5, 0.5, 0.5], ["O", "1a", 0, 0, 0], ["O", "1c", 0.5, 0.5, 0], ["O", "2f", 0, 0.5, 0], ["O", "4j", 0.25, 0.25, 0], ["O", "4m", 0.2575, 0, 0.5], ["O", "4o", 0.2463, 0.5, 0.5]], "relaxed_in": "r²SCAN+U (U = 1.4 eV on Ti and 1 eV on V)", "starting_structure": "a calculated one from the Materials Project"}, "ground_state": {"method": "r²SCAN+U", "program": "our DFT code", "energy_above_hull_meV_per_atom": 49, "magnetic_order": "antiferromagnetic"}, "notes_on_the_results": {"notes": ["The rest of the states lies in shells that aren't named, such as most elements' outer s, or in no orbital, as between the atoms. At the conduction-band bottom it is so large that the named shells are a poor description. Most metals' empty p shells aren't projected on, so their neighbours' counts and shares take in part of that weight.", "The remaining notes are on the crystal's structure and ground state.", "The lowest calculated mixture of competing phases rests on the fitted energy of V, with which that metal's compounds are usually off by 0.1 eV for each of its atoms, and seldom by over 0.3. Alloys and other metal-rich compounds of V are left out in r²SCAN+U, and one of them might lower the mixture.", "The electrons with a U may settle in several states, and this is the lowest that a search found in this cell."]}, "run_times": {"this_property": ["Our DFT code, r²SCAN+U single point with density of states (64 atoms, 3×3×3 k-mesh, 7×7×7 k-mesh for the density of states, spin-polarised): 7.3 min on 16 vCPUs (Intel Xeon)."]}}